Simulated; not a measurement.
{"formula": "Ca7Pt2Au2", "space_group": "Imm2", "property": "optical response and colour of a metal", "method": {"name": "r²SCAN", "program": "dft", "known_error": "In our tests on 21 metals, its reflectance near 633 nm missed the measured one by 4 percentage points in the median, but by 19 to 28 in copper, TiN and AuAl₂, and in an earlier test by 38 in VN."}, "notes": ["The spectrum is that of independent particles, without local fields or spin–orbit coupling. The free electrons' damping isn't calculated, but taken as 0.1 eV. The transitions between bands are smeared by 0.1 eV, and their lifetimes, which would smooth peaks and dips, are left out.", "A reflectance is a flat surface's at normal incidence, and the colour is that of its mirror reflection in daylight. They and ε are means over polarisations. The film is free-standing and has that mean ε, and the sunlight is AM1.5G. The sphere is far smaller than the wavelength, and a value for a range is a mean over photon energy.", "The lowest plasmon is taken as the first energy at which ε₁ rises through zero with an ε₂ under 2, or under 5 if that zero is sharp. The strongest peak of energy loss can lie far higher. Over 8 eV ε₁ often grazes zero, so the plasmon can be many eV wide, and another zero could have counted. Its energy hasn't been tested against measurement."], "structure": {"cell": {"a": 4.185, "b": 15.203, "c": 9.377}, "sites": [["Ca", "2a", 0, 0, 0], ["Ca", "4d", 0, 0.1183, 0.4078], ["Ca", "4d", 0, 0.3143, 0.6187], ["Ca", "4d", 0, 0.3599, 0.2415], ["Pt", "4d", 0, 0.2375, 0.9193], ["Au", "2a", 0, 0, 0.6716], ["Au", "2b", 0, 0.5, 0.7353]], "relaxed_in": "r²SCAN", "starting_structure": "a calculated one from the Alexandria database"}, "values": {"unscreened_plasma_energy_of_free_electrons_eV": 3.09, "least_unscreened_plasma_energy_over_polarisations_eV": 3.0, "polarisation_of_plasmon_and_onset": "none, as they are those of the mean ε", "lowest_plasmon_eV": 10.59, "interband_onset_eV": null, "reflectance_percent": {"450 nm": 47, "550 nm": 66, "633 nm": 70, "650 nm": 70}, "permittivity_at_633_nm": {"ε1": -11, "ε2": 11}, "interband_ε2": {"0.5 eV": 49, "0.75 eV": 35, "1 eV": 30, "1.25 eV": 27, "1.5 eV": 25, "2 eV": 10, "3 eV": 4.1, "5 eV": 4.6}, "plasmonic_quality_−ε1/ε2_at_633_nm": 1.0, "colour_CIELAB": {"L*": 85, "a*": -3, "b*": 17, "C*": 17}, "sunlight_absorbed_by_an_opaque_piece_percent": 38, "daylight_through_a_10_nm_film_percent": 45, "width_of_hyperbolic_range_eV": 0.0, "absorption_of_a_small_sphere_in_water_um2_per_um3": {"400 to 700 nm": 41, "700 to 1350 nm": 5.4}, "mean_interband_ε2_from_800_to_2500_nm": 32}, "ground_state": {"method": "r²SCAN", "program": "dft", "energy_above_hull_meV_per_atom": 22, "magnetic_order": "none"}, "notes_on_the_results": {"notes": ["The free electrons' plasma energy is 3.09 eV (3.2 along a, 3.0 along b and 3.1 along c). The mean ε₁ first rises through zero at 3.39 eV, but with an ε₂ of 4.1 that is too damped to count as a plasmon. With such a loss a zero counts only if its width is under a fifth of its energy, and this one's width is 2.25 eV. The lowest zero that is sharp, or has little loss, is the plasmon at 10.59 eV.", "Up to 8 eV, the mean ε₂ of the transitions between bands has a local peak of 4.9 at 4.1 eV. It is already over 1 at 0.3 eV, the lowest energy that is looked at, so no onset is given. A clear window, in which it stays under 1 just above the plasmon, is looked for only where the plasmon lies under 5 eV.", "At 633 nm, depending on the polarisation, it reflects 69% along a, 71% along b and 69% along c, a contrast of 2 points.", "Between 0.5 and 5 eV, a small sphere of it in water absorbs with its most prominent peak at 2.73 eV, where its cross-section for each volume is 76 μm² per μm³ and ε is −3.4 + 3.4i for the polarisation that absorbs most. The sphere's plasmon needs ε₁ near −3.5 and a small ε₂.", "From 3.67 eV to 4.32 eV, ε₁ is negative for one polarisation and positive for another, and that is the widest of several such stretches. But to count as hyperbolic it has to be larger in size than ε₂ in both, and no such range is 0.05 eV wide. Within that stretch it comes nearest at 3.76 eV, where ε is 0.77 + 4.8i along a, −0.25 + 4.9i along b and 1.0 + 4.4i along c."]}, "run_times": {"this_property": ["r²SCAN single point with independent-particle optics (11 atoms, 225 k-points, 202 bands, k·p interpolation between the k-points): 3.4 min on 4 vCPUs (AMD EPYC)."]}}